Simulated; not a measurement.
{"formula": "BaTi(PO4)2", "space_group": "C2/m", "property": "relaxed structure and formation energy", "method": {"name": "r²SCAN", "program": "dft", "known_error": "On oxides and halides in our tests, it missed measured formation enthalpies by 0.07 eV per atom and volumes by 1% on average. Its competing phases and elements may have used any of our builds. Put on one zero, their energies agreed within 0.13 meV per atom in nine of ten, but about one magnetic run in fifty ended in another state."}, "notes": ["A learned potential took the relaxation's first steps, and DFT finished it. No distortion of lower symmetry was looked for, except any that an order of spins or orbitals brings, so the crystal may be unstable against one.", "The hull is built from a list of measured and predicted phases of these elements, in the same method. Most of those were relaxed by a learned potential and then loosely by DFT, which in a few left the potential's cell as it was.", "In our tests the cohesive energies of 22 transition metals missed by 0.4 eV per atom on average, and a compound carries its elements' errors in proportion.", "A label such as O1 counts that element's sites, in the structure's order.", "The formation energy is relative to bcc Ba, ω-Ti (lower in r²SCAN than its usual form), black P (measured enthalpies usually start from red P or else from white P, which lies higher) and O₂ molecules.", "Our list of phases has no other structure of this formula, so none was compared.", "The relaxed crystal is itself among the listed phases, one from the Materials Project.", "In a wide-gap oxide of Ti, V, Nb, Ta, Mo or W, the gap in r²SCAN is typically 0 to 15% below the measured edge of absorption, by our tests."], "values": {"formation_energy_eV_per_atom": -2.97, "energy_above_hull_meV_per_atom": 0, "cohesive_energy_eV_per_atom": 5.99, "band_gap_eV": 3.14, "gap_is_direct": false, "least_direct_gap_eV": 3.18, "density_g_per_cm3": 3.74, "volume_Å3_per_atom": 13.88, "magnetic_order": "none", "dimensions_of_bonding": 3, "is_polar": false, "nearest_neighbours_Å": {"P–O": 1.51, "Ti–O": 1.89, "Ba–O": 2.81}, "neighbours": {"Ba": "10 O (2 at 2.81, 4 at 2.82 and 4 at 3.10 Å)", "Ti": "6 O (2 at 1.89 and 4 at 1.97 Å) [TiO₆ octahedron, angles 87 to 93°]", "P": "4 O (1 at 1.51, 1 at 1.53 and 2 at 1.55 Å)", "O1": "1 P at 1.53 Å and 1 Ti at 1.89 Å (P–O–Ti 152°)", "O2": "1 P at 1.51 Å and 3 Ba (1 at 2.81 and 2 at 3.10 Å)", "O3": "1 P at 1.55 Å, 1 Ti at 1.97 Å (P–O–Ti 139°) and 1 Ba at 2.82 Å"}, "shortest_distances_of_other_pairs_Å": {"Ba–Ti": 3.87}, "lowest_mixture_of_other_formulas": [{"formula": "BaTi4(PO4)6", "space_group": "R-3", "share_of_atoms": 0.583, "formation_energy_eV_per_atom": -2.854, "structure_is_by_analogy": true}, {"formula": "Ba2P2O7", "space_group": "Pnma", "share_of_atoms": 0.367, "formation_energy_eV_per_atom": -3.018, "structure_is_from": "the Materials Project"}, {"formula": "TiO2", "space_group": "I4_1/amd", "share_of_atoms": 0.05, "formation_energy_eV_per_atom": -3.326, "structure_is_from": "the Materials Project"}], "energy_above_that_mixture_meV_per_atom": -33}, "measured": ["Measured on BaTi(PO4)2 (phase not stated): band gap 3.8 eV (298 K)."], "structure": {"cell": {"a": 8.294, "b": 5.205, "c": 7.739, "beta": 94.32}, "sites": [["Ba", "2a", 0, 0, 0], ["Ti", "2c", 0, 0, 0.5], ["P", "4i", 0.3655, 0, 0.7081], ["O", "4i", 0.2233, 0, 0.5696], ["O", "4i", 0.3158, 0, 0.8922], ["O", "8j", 0.03, 0.2591, 0.3204]], "relaxed_in": "r²SCAN", "before_relaxation": {"source": "a calculated one from the Materials Project", "space_group": "C2/m", "cell": {"a": 8.308, "b": 5.257, "c": 7.841, "beta": 94.13}, "sites": [["Ba", "2a", 0, 0, 0], ["Ti", "2c", 0, 0, 0.5], ["P", "4i", 0.3667, 0, 0.7057], ["O", "4i", 0.226, 0, 0.5652], ["O", "4i", 0.3136, 0, 0.8883], ["O", "8j", 0.0277, 0.2593, 0.3203]]}}, "notes_on_the_results": {"notes": ["Through its 10 O, Ba shares edges with 6 Ba, 2 Ti and 4 P, and corners with 2 P. Through its 6 O, Ti shares edges with 2 Ba, and corners with 6 P. Through its 4 O, P shares edges with 2 Ba, and corners with 1 Ba and 3 Ti.", "The TiO₂ in the mixture lies 14 meV per atom below its usual form, which is in space group P4_2/mnm (COD 9001681).", "No moments survive from a start with parallel spins.", "The band gap is indirect, from the zone-boundary point k = (0, 0, 0.5) to Γ. The least direct gap lies at the zone-boundary point k = (0, 0, 0.5). Here k is in the reciprocal axes of the conventional cell."]}, "run_times": {"relaxation_and_ground_state": ["The learned potential PET-MAD, first guess at the structure, which DFT may not use (12 atoms): 15 s on 4 vCPUs (AMD EPYC).", "r²SCAN single point, 2 runs (12 atoms): 10 s (63 k-points, spin-polarised) and 13 s (240 k-points) on 4 vCPUs (AMD EPYC).", "r²SCAN relaxation (12 atoms, 63 k-points, 6 steps): 12 s on 4 vCPUs (AMD EPYC).", "r²SCAN single point with band energies (12 atoms, 63 k-points, bands at 125 k-points): 7 s on 16 vCPUs (AMD EPYC).", "r²SCAN single point with band energies, 2 runs (12 atoms, 63 k-points): 8 s (bands at 10 k-points) and 9 s (bands at 35 k-points) on 4 vCPUs (AMD EPYC).", "Together these used 6.3 vCPU-minutes."]}}